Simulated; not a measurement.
{"formula": "YVO3", "space_group": "P6_3cm", "property": "Bader charges", "method": {"name": "r²SCAN+U (U = 1 eV on V), with Bader's analysis of the density", "program": "our DFT code", "known_error": "In our tests on over 100 crystals, our DFT code's and VASP's mean charges of an element differed by 0.01 e in the median, and by about 0.3 e at most, in perchlorates, where our DFT code's match a calculation with all the electrons."}, "notes": ["Sites are numbered by element in the order of the structure's list, and are given only where an element's atoms differ by 0.05 e or more.", "A Bader charge is not an oxidation state: in a salt it's usually smaller, and in an alloy it also counts how the atoms share the space.", "Our own script averages the atoms' charges, and gives any maximum of the density on a bond between two like atoms of a non-metal or metalloid to those atoms.", "The remaining notes are on the crystal's structure and ground state.", "In our tests on oxides, the gap in r²SCAN with a U missed measured ones by 0.5 eV on average, and was about as often too wide as too narrow.", "r²SCAN+U can choose the wrong magnetic order, or give one to a crystal that really has none."], "caution": "The crystal's structure or ground state is in some doubt; see the notes after the results.", "structure": {"cell": {"a": 6.054, "c": 11.922}, "sites": [["Y", "2a", 0, 0, 0], ["Y", "4b", "1/3", "2/3", 0.0455], ["V", "6c", 0.3353, 0, 0.2768], ["O", "2a", 0, 0, 0.2927], ["O", "4b", "1/3", "2/3", 0.2497], ["O", "6c", 0.3048, 0, 0.1071], ["O", "6c", 0.3624, 0, 0.4343]], "relaxed_in": "r²SCAN+U (U = 1 eV on V)", "starting_structure": "a calculated one from the Alexandria database"}, "values": {"mean_charges_e": {"Y": 2.23, "V": 1.92, "O": -1.38}, "charges_of_unlike_sites_e": {"O1": -1.35, "O2": -1.35, "O3": -1.41, "O4": -1.39}, "mean_basin_volumes_Å3": {"Y": 11.9, "V": 9.3, "O": 13.9}}, "ground_state": {"method": "r²SCAN+U", "program": "our DFT code", "energy_above_hull_meV_per_atom": 112, "magnetic_order": "antiferromagnetic", "kind_of_order_is_decided_in_this_method": false}, "notes_on_the_results": {"notes": ["The remaining notes are on the crystal's structure and ground state.", "The crystal lies 112 meV per atom above another structure of this formula, a measured one (COD 1531189) in space group Pnma.", "The magnetic order is undecided, since the lowest states are too close to rank with confidence.", "The gap depends on the order: in r²SCAN+U and on the same k-points, another state, with a net moment of 0.7 μB per formula unit, has a gap that is 0.09 eV narrower.", "In its magnetic order, a distortion shifts atoms by up to 0.02 Å, which is averaged out in the structure that is given."]}, "run_times": {"this_property": ["Our DFT code, r²SCAN+U single point with Bader charges (30 atoms, 144 k-points, spin-polarised): 3.6 min on 16 vCPUs (AMD EPYC)."]}}